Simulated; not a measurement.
{"formula": "BaSr2Ir", "space_group": "Cmcm", "property": "one free layer's structure and bands, and the energy to peel it off the crystal", "method": {"name": "r²SCAN+rVV10", "program": "dft", "known_error": "In our tests its exfoliation energies lay within the wide scatter of measurements for three crystals and 35% under the one measurement for a fourth, and of gapless layers only graphene has been compared, whose work function it put 0.3 eV too low."}, "notes": ["The layer's values leave out spin–orbit coupling.", "The layer was relaxed with about 14 Å of vacuum between its images, keeping its symmetry, and wasn't tested for distortions or unstable vibrations. Its cell is converged to about 0.3% by its stress, with any steps made between relaxations in fixed cells.", "The space group and the ground state are the bulk crystal's, as are the sizes of the errors in the later notes, though their warnings about the method hold for the layer too."], "caution": "Some of these results are doubtful; see the notes after them.", "values": {"exfoliation_energy_meV_per_Å2": 42.8, "exfoliation_energy_meV_per_atom": 228, "layer_band_gap_eV": 0.0, "layer_states_at_fermi_level_per_eV_per_atom": 0.38, "layer_work_function_eV": 2.76, "layer_magnetic_order": "none", "layer_thickness_between_outermost_nuclei_Å": 4.68, "layer_strain_when_freed_percent": {"least": -0.4, "greatest": 0.1}, "layer_spacing_in_the_crystal_Å": 7.1, "shortest_contact_between_layers_Å": 4.47}, "structure": {"free_layer": {"layer_group_in_its_standard_setting": "pmmn", "cell": {"a": 4.267, "b": 9.964, "gamma": 90.0}, "columns": ["element", "x", "y", "height_Å"], "atoms": [["Ba", 0.75, 0.25, -2.339], ["Ba", 0.25, 0.75, 2.339], ["Sr", 0.25, 0.5765, -1.278], ["Sr", 0.25, 0.9235, -1.278], ["Sr", 0.75, 0.0765, 1.278], ["Sr", 0.75, 0.4235, 1.278], ["Ir", 0.25, 0.25, -0.239], ["Ir", 0.75, 0.75, 0.239]], "relaxed_in": "r²SCAN+rVV10"}, "bulk_crystal": {"cell": {"a": 4.282, "b": 14.206, "c": 9.952}, "sites": [["Ba", "4c", 0, 0.09, 0.25], ["Sr", "8f", 0, 0.3429, 0.0737], ["Ir", "4c", 0, 0.7398, 0.25]], "relaxed_in": "r²SCAN+rVV10", "starting_structure": "a calculated one from the Alexandria database"}}, "ground_state": {"method": "r²SCAN+rVV10", "program": "dft", "energy_above_hull_meV_per_atom": 42, "magnetic_order": "none"}, "notes_on_the_results": {"notes": ["Those differ slightly, which adds to the error of any difference between the runs, and can by itself fail a check.", "The shortest contact between the crystal's layers is Ba–Sr, which may be partly a chemical bond, unlike those in the van der Waals crystals of our tests."]}, "run_times": {"this_property": ["r²SCAN+rVV10 single point, 6 runs (8 atoms, 780 k-points): 25 to 36 s each on 16 vCPUs (AMD EPYC), summing to 3.0 min.", "r²SCAN+rVV10 single point, 2 runs (8 atoms, 78 k-points, cell with vacuum): 64 to 73 s each on 4 vCPUs (AMD EPYC).", "r²SCAN+rVV10 single point, 2 runs (8 atoms, 78 k-points, spin-polarised, cell with vacuum): 79 to 98 s each on 16 vCPUs (AMD EPYC).", "r²SCAN+rVV10 relaxation in a fixed cell, 4 runs (8 atoms, 78 k-points, cell with vacuum): from 57 s to 88 s (both of those: 3 steps) on 16 vCPUs (AMD EPYC), summing to 4.8 min.", "r²SCAN+rVV10 single point with band energies (8 atoms, 78 k-points, bands at 84 k-points, cell with vacuum): 37 s on 16 vCPUs (AMD EPYC).", "Together these used 3.2 vCPU-hours."]}}